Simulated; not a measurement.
{"formula": "BaHg2O2Cl2", "space_group": "P4/mbm", "property": "infrared spectrum", "method": {"name": "r²SCAN, from the harmonic vibrations at Γ and the Born charges", "program": "dft", "known_error": "In our tests of r²SCAN on 200 measured infrared and Raman lines of 41 crystals, half of the frequencies were within 1.6% and nine in ten within 7%, soft ones worst, but no intensity was compared with a measurement."}, "notes": ["By symmetry, the optical modes are 6A1g + 6B1g + 6B2g + 6Eg, seen in Raman spectra alone; 5A2u + 15Eu, seen in infrared spectra alone; and 3A1u + 6A2g + 5B1u + 2B2u, seen in neither.", "Only a few kinds of bond are examined in naming a mode's motion, so it may also stretch others.", "The lines are at their harmonic, transverse frequencies. Stability away from Γ wasn't calculated. Intensities are areas, averaged over directions and for a mole of the formula as it's written. A relative one has the largest as 100, and is null where symmetry forbids the line. Brackets give the direction of the field that is absorbed. Only the main shares of the kinetic energy are given.", "The values leave out spin–orbit coupling.", "The remaining notes are on the crystal's structure and ground state.", "The gap in r²SCAN is typically 20 to 30% too narrow, by our tests."], "values": {"infrared_active_lines": 20, "strongest_line_cm-1": 520, "its_intensity_km_per_mol": 975, "total_intensity_km_per_mol": 1997, "highest_polar_longitudinal_frequency_cm-1": 560, "lines": [{"frequency_cm-1": 42, "symmetry": "Eg", "relative_intensity": null, "raman_active": true, "kinetic_energy": "Hg 79%", "motion": "turns Hg₄O₄ groups"}, {"frequency_cm-1": 42, "symmetry": "Eu (⊥ c)", "relative_intensity": 0, "raman_active": false, "kinetic_energy": "Hg 79%", "motion": "shifts Hg₄O₄ groups"}, {"frequency_cm-1": 45, "symmetry": "A1u", "relative_intensity": null, "raman_active": false, "kinetic_energy": "Hg 95%", "motion": "shifts Hg₄O₄ groups"}, {"frequency_cm-1": 46, "symmetry": "B1g", "relative_intensity": null, "raman_active": true, "kinetic_energy": "Hg 72%, Ba 25%", "motion": "bends Hg₄O₄ groups"}, {"frequency_cm-1": 49, "symmetry": "A2g", "relative_intensity": null, "raman_active": false, "kinetic_energy": "Hg 83%", "motion": "turns Hg₄O₄ groups"}, {"frequency_cm-1": 52, "symmetry": "Eg", "relative_intensity": null, "raman_active": true, "kinetic_energy": "Hg 97%", "motion": "turns Hg₄O₄ groups"}, {"frequency_cm-1": 52, "symmetry": "A1g", "relative_intensity": null, "raman_active": true, "kinetic_energy": "Hg 80%", "motion": "turns Hg₄O₄ groups"}, {"frequency_cm-1": 52, "symmetry": "B1g", "relative_intensity": null, "raman_active": true, "kinetic_energy": "Hg 53%, Ba 44%", "motion": "bends Hg₄O₄ groups"}, {"frequency_cm-1": 56, "symmetry": "Eu (⊥ c)", "relative_intensity": 0, "raman_active": false, "kinetic_energy": "Cl 38%, Ba 35%, Hg 27%"}, {"frequency_cm-1": 57, "symmetry": "B1u", "relative_intensity": null, "raman_active": false, "kinetic_energy": "Ba 60%, Hg 28%"}, {"frequency_cm-1": 59, "symmetry": "B1u", "relative_intensity": null, "raman_active": false, "kinetic_energy": "Hg 72%, Ba 24%", "motion": "bends Hg₄O₄ groups"}, {"frequency_cm-1": 59, "symmetry": "B2g", "relative_intensity": null, "raman_active": true, "kinetic_energy": "Hg 92%", "motion": "bends Hg₄O₄ groups"}, {"frequency_cm-1": 59, "symmetry": "B2u", "relative_intensity": null, "raman_active": false, "kinetic_energy": "Hg 100%", "motion": "bends Hg₄O₄ groups"}, {"frequency_cm-1": 73, "symmetry": "A2u (∥ c)", "relative_intensity": 0, "raman_active": false, "kinetic_energy": "Ba 63%, Hg 29%"}, {"frequency_cm-1": 73, "symmetry": "Eu (⊥ c)", "relative_intensity": 7, "raman_active": false, "kinetic_energy": "Ba 50%, Cl 34%, Hg 16%"}, {"frequency_cm-1": 75, "symmetry": "A2g", "relative_intensity": null, "raman_active": false, "kinetic_energy": "Ba 77%"}, {"frequency_cm-1": 81, "symmetry": "Eg", "relative_intensity": null, "raman_active": true, "kinetic_energy": "Ba 81%, Hg 18%"}, {"frequency_cm-1": 81, "symmetry": "Eu (⊥ c)", "relative_intensity": 2, "raman_active": false, "kinetic_energy": "Cl 49%, Ba 41%"}, {"frequency_cm-1": 84, "symmetry": "B1g", "relative_intensity": null, "raman_active": true, "kinetic_energy": "Cl 96%"}, {"frequency_cm-1": 85, "symmetry": "B2g", "relative_intensity": null, "raman_active": true, "kinetic_energy": "Ba 60%, Cl 19%, Hg 19%"}, {"frequency_cm-1": 95, "symmetry": "A2g", "relative_intensity": null, "raman_active": false, "kinetic_energy": "Hg 93%", "motion": "bends Hg₄O₄ groups"}, {"frequency_cm-1": 98, "symmetry": "Eu (⊥ c)", "relative_intensity": 26, "raman_active": false, "kinetic_energy": "Cl 82%, Hg 16%"}, {"frequency_cm-1": 102, "symmetry": "A1g", "relative_intensity": null, "raman_active": true, "kinetic_energy": "Hg 89%", "motion": "bends Hg₄O₄ groups"}, {"frequency_cm-1": 107, "symmetry": "A1g", "relative_intensity": null, "raman_active": true, "kinetic_energy": "Ba 82%, Hg 17%"}, {"frequency_cm-1": 111, "symmetry": "Eu (⊥ c)", "relative_intensity": 0, "raman_active": false, "kinetic_energy": "Hg 63%, Cl 26%", "motion": "bends Hg₄O₄ groups"}, {"frequency_cm-1": 113, "symmetry": "B2g", "relative_intensity": null, "raman_active": true, "kinetic_energy": "Hg 69%, Cl 16%", "motion": "bends Hg₄O₄ groups"}, {"frequency_cm-1": 115, "symmetry": "A2u (∥ c)", "relative_intensity": 21, "raman_active": false, "kinetic_energy": "Cl 89%"}, {"frequency_cm-1": 116, "symmetry": "B1u", "relative_intensity": null, "raman_active": false, "kinetic_energy": "Cl 95%"}, {"frequency_cm-1": 118, "symmetry": "B1g", "relative_intensity": null, "raman_active": true, "kinetic_energy": "Hg 59%, Ba 31%", "motion": "bends Hg₄O₄ groups"}, {"frequency_cm-1": 119, "symmetry": "Eu (⊥ c)", "relative_intensity": 0, "raman_active": false, "kinetic_energy": "Hg 53%, Cl 41%"}, {"frequency_cm-1": 121, "symmetry": "Eg", "relative_intensity": null, "raman_active": true, "kinetic_energy": "Cl 97%"}, {"frequency_cm-1": 122, "symmetry": "Eu (⊥ c)", "relative_intensity": 2, "raman_active": false, "kinetic_energy": "Cl 54%, Hg 27%, Ba 16%"}, {"frequency_cm-1": 123, "symmetry": "Eu (⊥ c)", "relative_intensity": 0, "raman_active": false, "kinetic_energy": "Cl 69%, Hg 24%"}, {"frequency_cm-1": 130, "symmetry": "A1g", "relative_intensity": null, "raman_active": true, "kinetic_energy": "Cl 94%"}, {"frequency_cm-1": 145, "symmetry": "A2g", "relative_intensity": null, "raman_active": false, "kinetic_energy": "Cl 81%"}, {"frequency_cm-1": 153, "symmetry": "A1u", "relative_intensity": null, "raman_active": false, "kinetic_energy": "Cl 95%"}, {"frequency_cm-1": 153, "symmetry": "A2u (∥ c)", "relative_intensity": 5, "raman_active": false, "kinetic_energy": "Cl 96%"}, {"frequency_cm-1": 153, "symmetry": "Eu (⊥ c)", "relative_intensity": 0, "raman_active": false, "kinetic_energy": "Cl 94%"}, {"frequency_cm-1": 159, "symmetry": "B2g", "relative_intensity": null, "raman_active": true, "kinetic_energy": "Cl 65%, Ba 28%"}, {"frequency_cm-1": 162, "symmetry": "A2u (∥ c)", "relative_intensity": 4, "raman_active": false, "kinetic_energy": "Cl 94%"}, {"frequency_cm-1": 163, "symmetry": "B1u", "relative_intensity": null, "raman_active": false, "kinetic_energy": "Cl 94%"}, {"frequency_cm-1": 187, "symmetry": "Eu (⊥ c)", "relative_intensity": 8, "raman_active": false, "kinetic_energy": "Cl 92%"}, {"frequency_cm-1": 199, "symmetry": "B1u", "relative_intensity": null, "raman_active": false, "kinetic_energy": "O 92%", "motion": "bends Hg₄O₄ groups"}, {"frequency_cm-1": 203, "symmetry": "B2u", "relative_intensity": null, "raman_active": false, "kinetic_energy": "O 100%", "motion": "bends Hg₄O₄ groups"}, {"frequency_cm-1": 235, "symmetry": "Eg", "relative_intensity": null, "raman_active": true, "kinetic_energy": "O 94%", "motion": "bends Hg₄O₄ groups"}, {"frequency_cm-1": 239, "symmetry": "Eg", "relative_intensity": null, "raman_active": true, "kinetic_energy": "O 98%", "motion": "bends Hg₄O₄ groups"}, {"frequency_cm-1": 264, "symmetry": "A2u (∥ c)", "relative_intensity": 22, "raman_active": false, "kinetic_energy": "O 93%", "motion": "bends Hg₄O₄ groups"}, {"frequency_cm-1": 269, "symmetry": "A1u", "relative_intensity": null, "raman_active": false, "kinetic_energy": "O 96%", "motion": "bends Hg₄O₄ groups"}, {"frequency_cm-1": 463, "symmetry": "Eu (⊥ c)", "relative_intensity": 4, "raman_active": false, "kinetic_energy": "O 98%", "motion": "stretches Hg–O"}, {"frequency_cm-1": 464, "symmetry": "B1g", "relative_intensity": null, "raman_active": true, "kinetic_energy": "O 98%", "motion": "stretches Hg–O"}, {"frequency_cm-1": 475, "symmetry": "Eu (⊥ c)", "relative_intensity": 2, "raman_active": false, "kinetic_energy": "O 99%", "motion": "stretches Hg–O"}, {"frequency_cm-1": 482, "symmetry": "B1g", "relative_intensity": null, "raman_active": true, "kinetic_energy": "O 86%", "motion": "stretches Hg–O"}, {"frequency_cm-1": 495, "symmetry": "B2g", "relative_intensity": null, "raman_active": true, "kinetic_energy": "O 99%", "motion": "stretches Hg–O"}, {"frequency_cm-1": 504, "symmetry": "A2g", "relative_intensity": null, "raman_active": false, "kinetic_energy": "O 99%", "motion": "stretches Hg–O symmetrically"}, {"frequency_cm-1": 518, "symmetry": "A2g", "relative_intensity": null, "raman_active": false, "kinetic_energy": "O 90%", "motion": "stretches Hg–O antisymmetrically"}, {"frequency_cm-1": 519, "symmetry": "A1g", "relative_intensity": null, "raman_active": true, "kinetic_energy": "O 97%", "motion": "stretches Hg–O"}, {"frequency_cm-1": 520, "symmetry": "Eu (⊥ c)", "relative_intensity": 100, "raman_active": false, "kinetic_energy": "O 89%", "motion": "stretches Hg–O antisymmetrically"}, {"frequency_cm-1": 527, "symmetry": "A1g", "relative_intensity": null, "raman_active": true, "kinetic_energy": "O 93%", "motion": "stretches Hg–O"}, {"frequency_cm-1": 529, "symmetry": "B2g", "relative_intensity": null, "raman_active": true, "kinetic_energy": "O 88%", "motion": "stretches Hg–O"}, {"frequency_cm-1": 547, "symmetry": "Eu (⊥ c)", "relative_intensity": 0, "raman_active": false, "kinetic_energy": "O 90%", "motion": "stretches Hg–O"}]}, "structure": {"cell": {"a": 11.906, "c": 4.343}, "sites": [["Ba", "4g", 0.1361, 0.6361, 0], ["Hg", "8j", 0.078, 0.1727, 0.5], ["O", "8j", 0.086, 0.7714, 0.5], ["Cl", "2a", 0, 0, 0], ["Cl", "2c", 0, 0.5, 0.5], ["Cl", "4g", 0.329, 0.829, 0]], "relaxed_in": "r²SCAN", "starting_structure": "a calculated one from the Materials Project"}, "ground_state": {"method": "r²SCAN", "program": "dft", "energy_above_hull_meV_per_atom": 0, "magnetic_order": "none"}, "notes_on_the_results": {"notes": ["The Born charges, as means over directions and each element's atoms, are 2.84 for Ba, 2.00 for Hg, −1.83 for O and −1.59 for Cl. A line's dipole needn't follow from the mean Born charges, since their principal values run from 1.61 to 2.52 for Hg, from −2.21 to −1.39 for O and from −2.16 to −0.99 for Cl."]}, "run_times": {"this_property": ["r²SCAN DFPT Γ-point phonons, permittivity and Born charges with their ground state (28 atoms, 24 k-points, further k-points of its own for the field's response): 2.6 min on 16 vCPUs (AMD EPYC)."]}}